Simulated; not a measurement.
{"formula": "AgScTe2", "space_group": "R3m", "property": "large polarons", "method": {"name": "r²SCAN+rVV10, by Fröhlich's model and Feynman's solution of it, from the band masses, the Born charges and the vibrations at Γ, with the response to a field in r²SCAN", "program": "dft", "known_error": "In our tests on six simple semiconductors and halides, the electrons' coupling lay within 20% of the value that follows from measurements in five (listed by Devreese, arXiv:cond-mat/0004497) and was half of it in CuCl (whose measured phonon we took from memory), and holes, edges of d or f bands and compounds of Pb, Bi or Po weren't tested."}, "notes": ["Spin–orbit coupling is left out. Where an edge is made of the levels of Te, other than s levels, it can change that carrier's mass severalfold, and the other values change with the mass.", "Masses are in electron masses, at the polar phonons' energy from each band edge, and α is the Fröhlich coupling. The model leaves out short-range forces, which can trap a carrier whatever its α.", "Here k is in the reciprocal vectors of the cell that is given.", "The remaining notes are on the crystal's structure and ground state.", "r²SCAN+rVV10 puts Cu's and Ag's filled d levels too high, so such a compound's gap is typically 0.6 to 1.1 eV too narrow, and can close.", "With spin–orbit coupling a gap in r²SCAN+rVV10 is usually too narrow, so it needn't be nearer the real one than the gap without."], "caution": "Some of these results are doubtful; see the notes after them.", "values": {"electron_frohlich_coupling": 0.655, "electron_polaron_binding_meV": 17, "electron_polaron_mass_m_e": 0.65, "hole_frohlich_coupling": 0.445, "hole_polaron_binding_meV": 12, "hole_polaron_mass_m_e": 0.35, "mean_longitudinal_polar_phonon_meV": 27}, "structure": {"cell": {"a": 4.229, "c": 22.278}, "sites": [["Ag", "3a", 0, 0, 0], ["Sc", "3a", 0, 0, 0.1425], ["Te", "3a", 0, 0, 0.3983], ["Te", "3a", 0, 0, 0.879]], "relaxed_in": "r²SCAN+rVV10", "starting_structure": "a calculated one from the Open Quantum Materials Database"}, "ground_state": {"method": "r²SCAN+rVV10", "program": "dft", "energy_above_hull_meV_per_atom": 21, "magnetic_order": "none"}, "notes_on_the_results": {"notes": ["ε∞ is 10.71 and ε₀ is 17.7, and 1/ε∞ − 1/ε₀, as a mean over directions, is 0.0356. The longitudinal polar modes that screen most lie between 23 and 32 meV.", "Electrons, at the zone-boundary point k = (0, 0.5, 1): the conductivity mass is 0.56, and α uses ⟨√m⟩² = 0.67. Summed over the polar modes, α is 0.66, and with a mean phonon of 26 meV the length √(ħ/2mω) is 14.6 Å. The polaron is bound by 17.5 meV, and its mass is 0.65. With the band's anisotropy, the coupling is taken to add to the polaron's mass as α = 0.81 would in a round band. By direction and band, the masses run from about 0.38 to 3.4 or more, so one mass stands for them only roughly.", "Holes, at Γ: the conductivity mass is 0.32, and α uses ⟨√m⟩² = 0.32, over 2 bands. Summed over the polar modes, α is 0.44, and with a mean phonon of 26 meV the length √(ħ/2mω) is 21.3 Å. The polaron is bound by 11.8 meV, and its mass is 0.35. With the band's anisotropy, the coupling is taken to add to the polaron's mass as α = 0.49 would in a round band. By direction and band, the masses run from about 0.13 to 0.86 or more, so one mass stands for them only roughly.", "With so narrow a calculated gap, ε∞ and a light band's mass can be far off, and the polarons' values with them.", "Spin–orbit coupling more than halves the gap in r²SCAN+rVV10, so these values, which leave it out, may be far off.", "The remaining notes are on the crystal's structure and ground state.", "Another structure of this formula, one built by analogy with a form of AgScSe₂, in space group P-3m1, lies 17 meV per atom below the crystal."]}, "run_times": {"this_property": ["r²SCAN+rVV10 finite-difference Γ-point phonons with their ground state (4 atoms, 242 k-points): 17 s on 16 vCPUs (AMD EPYC).", "r²SCAN DFPT permittivity and Born charges with their ground state (4 atoms, 242 k-points, 512-point k-mesh for the density and further k-points of its own for the field's response): 3.1 min on 4 vCPUs (Intel Xeon).", "r²SCAN+rVV10 single point with band energies, 2 runs (4 atoms, 242 k-points): 8 s (bands at 56 k-points) and 10 s (bands at 98 k-points) on 4 vCPUs (AMD EPYC).", "Together these used 18 vCPU-minutes."]}}